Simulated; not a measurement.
{"formula": "HfO2", "space_group": "Pbca", "property": "point defect", "of": {"defect": "Er on Hf's site"}, "method": {"name": "HSE06 supercell at one k-point, with the atoms relaxed from where r²SCAN left them after a search in PBEsol, and corrected for its size, with r²SCAN's changes of energy in a larger supercell of 192 atoms, with the 4f electrons of Er held in the core, as many as Er³⁺ has", "program": "VASP 6.6.1, with our DFT code for the band gap and the permittivities, and pydefect 0.10.1 for the correction", "known_error": "This sort of defect wasn't checked systematically, but donors' levels deeper than 0.1 eV were 0.3 eV from measured ones on average, and anion vacancies' 0.5 eV; any level at which the 4f shell of Er gains or loses an electron is missing, and so is any charge that needs one; it binds localised holes less deeply than our study in r²SCAN, by up to 2 eV in the widest gaps; those tests had no larger supercell and no relaxation in the hybrid."}, "notes": ["Charges from +1 to −1 were calculated, in a supercell of 96 atoms whose images lie 10.5 Å apart. There, at one mean-value k-point, away from Γ, VASP relaxed 24 defect structures with PBEsol, and then, with r²SCAN, the best at each charge that the defect held. A relaxation stops, often at its first step in the second functional, once it is predicted to gain under 4 meV more in the first or 8 meV in the second, and that gain is counted. One that runs out of steps may have up to 50 meV left. The size correction (after Kumagai and Oba) uses a static permittivity of 19 to 23 by axis.", "The remaining notes are on the crystal's structure and ground state.", "The measured crystal that matches it was made under high pressure, and may be only metastable at normal pressure.", "A real form can lie above another if it is made at high pressure or temperature. DFT can also misrank two forms, as r²SCAN puts rutile above anatase, and hcp Co above bcc.", "The gap in r²SCAN is typically 20 to 30% too narrow, by our tests."], "caution": "Some of these results are doubtful; see the notes after them.", "values": {"stable_charges": null, "transition_levels": null}, "structure": {"cell": {"a": 5.063, "b": 10.012, "c": 5.23}, "sites": [["Hf", "8c", 0.2453, 0.1155, 0.0351], ["O", "8c", 0.0023, 0.0229, 0.7385], ["O", "8c", 0.1275, 0.7102, 0.3742]], "relaxed_in": "r²SCAN", "starting_structure": "a measured one from the Crystallography Open Database"}, "ground_state": {"method": "r²SCAN", "program": "our DFT code", "energy_above_hull_meV_per_atom": 15, "magnetic_order": "none"}, "notes_on_the_results": {"notes": ["VASP then relaxed the perfect cell and four of the defect's structures in HSE06, on the same lattice. The perfect cell's atoms moved by up to 0.01 Å, which gained 0.01 eV, and the defect's structures were given the same moves beforehand. The valence-band top is the perfect cell's highest level, moved by r²SCAN's step from its k-point to the true top, and the gap of 6.0 eV is HSE06's by our DFT code. These values leave out spin–orbit coupling, which hardly changes the ground state's gap.", "With r²SCAN, VASP also relaxed the states that are stable or nearly so in a larger supercell, of 192 atoms whose images lie 14.2 Å apart, and corrected them likewise. That changed their energies by −0.02 eV at +1, −0.01 eV at 0 and −0.01 eV at −1. HSE06 wasn't run in that cell, and its energies at those charges are given the same changes.", "Its levels in HSE06 aren't settled, since not every run finished soundly.", "Counting from the valence-band top, the study from r²SCAN's energies, in the same gap, has (+1/0) unsettled at 0.57 eV; (0/−1) at 0.86 eV. That study's energy at a charge of 0 isn't plain r²SCAN's, whose self-interaction tends to spread a carrier. The trapped hole's energy is taken from its orbital, as calculated in the same structure without that carrier.", "These further numbers aren't settled. HSE06 has only a state at a charge of −1, and so no level.", "The remaining notes are on the crystal's structure and ground state.", "The crystal lies 15 meV per atom above another structure of this formula, a measured one (COD 1528988) in space group P2_1/c."]}, "run_times": {"this_property": ["Our DFT code, r²SCAN single point (24 atoms, 48 k-points): 27 s on 4 vCPUs (AMD EPYC 7R43).", "Our DFT code, HSE06 single point with band energies (24 atoms, 18 k-points, bands at 8 k-points): 4.3 min on 16 vCPUs (Intel Xeon).", "Our DFT code, r²SCAN single point with band energies (24 atoms, 64 k-points, bands at 4 k-points): 20 s on 4 vCPUs (AMD EPYC).", "Our DFT code, r²SCAN DFPT Γ-point phonons, permittivity and Born charges with their ground state (24 atoms, 48 k-points, further k-points of its own for the field's response): 2.5 min on 4 vCPUs (AMD EPYC 9R05).", "pydefect, finite-size charge corrections, 35 runs: 2 to 4 s each on 4 vCPUs, summing to 1.7 min.", "Its runs, timed or not, include those on the perfect crystal, and the semilocal search for the defect's structures."]}}